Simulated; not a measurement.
{"film": "amorphous Ga–Zn oxide (Ga:Zn = 1:1)", "defect": "an oxygen vacancy", "series": "Oxygen vacancies in amorphous Ga–Zn oxide (Ga:Zn = 1:1), from site to site", "method": "Plane-wave PAW DFT in our DFT code, at the one k-point (¼, ¼, ¼) and at the film's own fixed lattice. r²SCAN found the structures, with the middle of a smooth cutoff at 330 eV in the searches and then at 540 eV. HSE06, DD-PBE0 and HISS are single points at those structures, at 510 eV. DD-PBE0 has 1/ε∞ = 0.306 of exact exchange, by the film's calculated ε∞, and HISS is a double range-separated hybrid. An even number of electrons was relaxed without spin, and then tested for a lower magnetic state in r²SCAN, but in the hybrids only at saddles with a narrow gap. \"HSE06, relaxed\" is no single point, but has each structure converged again in HSE06. At each charge DFT relaxed starting structures about the site, and for a full shell that stayed there a learned potential proposed more. The lowest form at the site was taken, which needn't be the lowest in the cell. Where hops were searched, it then settled, step by step, into any lower minimum that it reaches with its electrons kept, either over less than 0.2 eV or, if that minimum is no hop away, by a way no higher than its lowest hop. Values are for the settled form unless they say otherwise. A vacancy lies at that O site of the perfect film which is left over when all O are matched to those by the least movement, so it can move while trapped electrons stay on some of the same metals. An ionised one often settles at another site, and its main level then includes that move. Annealing, which wasn't done, would let an ionised one find lower sites and the glass close up further about it, and so raise its levels. A formation energy has the Fermi level at the conduction edge, counts O from ½O₂ and H from ½H₂ at rest, and has Kumagai and Oba's correction for a charge's images. A level (q/q′) is the Fermi level at which those charges tie. Levels are counted from the same method's conduction edge in the perfect cell, with its atoms at rest, so a negative one is in the gap and a positive one in the band. That edge is at Γ, from a 2×2×2 mesh. Electrons that spread over more than a quarter of the atoms are the band's, and give no value. Atoms' shares and charges, lengths and harmonic wavenumbers are r²SCAN's. A free energy adds the ideal gas and three modes for each atom that comes or goes, and no other change in the film's vibrations or edges. To see whether the glass itself had relaxed, each full shell's form was undone, with any missing O put back in the best of up to 25 holes. A form one hop away wasn't, and may include such a gain. It's the end of one of the lowest few hops, and others may end lower. In, Ga and Zn count as bonded to O within 2.65, 2.35 and 2.5 Å, and to H within 2.45, 2.2 and 2.25. A bond to O is broken or made if it passes that by 0.15 Å on both sides. Coordinates are in Å from the O, the vacant site, the H or the middle of two H.", "film's_making": "The film is modelled by 8 cubic, periodic and stoichiometric cells of 162 atoms, with no surface and no hydrogen of their own. A learned potential cooled each from a melt, at 10 K/ps from 1,900 to 700 K, at no pressure. r²SCAN relaxed the cells to zero pressure, though a cube keeps a shear stress of about 1 GPa, and aged them: it put a vacancy (neutral, and +2) or a proton at each O, or a hydride beside each metal atom, relaxed, undid that and relaxed again, and kept any form that was over 0.04 eV lower with no O–O or metal–metal bond. A wider search can still find lower ones. A sputtered or ALD film isn't made so, and its structure may differ.", "known_errors": "At 34 sites r²SCAN's search was repeated with twice the effort and another seed. Of their 60 forms, 49 kept their energy within 0.05 eV. Seven came out lower, by up to 0.4 eV (about 30% of r²SCAN's gap), and four higher, by up to 0.75. Forms in five compositions were relaxed again in cells eight times as large, in r²SCAN at the lower cutoff and with no new search. Some bare vacancies then gave their electrons to the band, and fell by 0.4 to 1.5 eV (30% of r²SCAN's gap or more), so the small cell can hold forms that a film wouldn't. They were all three neutral ones whose filled level lay within 0.3 eV of the conduction edge, three of 13 from there to 0.7, and seven of nine at +1 within 0.6, but none of 13 deeper forms. With electrons kept at the defect, 39 levels moved by 0.05 eV (root mean square; 4% of that gap), and 81 formation energies by 0.06, but 20 others, in which more than five atoms move over 0.5 Å, by 0.18 (15%). At the same structures, 16 r²SCAN levels differed in VASP by 0.04 eV, and 40 formation energies by 0.07 (root mean squares; 3 and 5% of the gap). From each method's conduction edge, 29 levels lay on average 0.57 eV higher in r²SCAN than in the RPA with G₀W₀'s edge, and 0.40 higher in HSE06 (19 and 14% of G₀W₀'s gap). DD-PBE0's and HISS's differed from the RPA's by 2 and 5% of it (root mean squares), though their gaps are 17% wider. Where the ionised vacancy barely stays at its site, how far it settles depends on the search. ", "lab_check": "We found no measured thermodynamic level or formation energy of this defect in an amorphous film, so those and their trends with composition are unchecked. In crystalline ZnO, each method makes the vacancy deep, with no stable +1 charge, as is observed. Its filled level's depth there was 32% (1.0 eV) less than its absorption peak's energy in HSE06, which misses our bar of 0.8 eV, and 9 to 11% less in DD-PBE0 and HISS. With no bar set, 53 neutral vacancies' filled levels in amorphous InGaZnO₄ were compared with the mean optical depths of states in two sorts of transistor, which were put down to vacancies only by comparison with DFT. On average HSE06's were 17 and 31% too shallow, DD-PBE0's 36 and 13% too deep, and HISS's within 15%. HSE06's gap of amorphous InGaZnO₄ is 21% under measured ones, and DD-PBE0's and HISS's are 8 to 9% over.", "cell": {"atoms": "Ga36 Zn36 O90", "side_Å": 12.69, "film's_density_g/cm³": 5.17}, "site": "cell 7, site 82 (GaZn2), an O that was chosen at random, apart from its cell's others", "that_O_in_the_perfect_film": {"its_metals_(and_how_many_O_each_has)": "Ga at 1.84 Å (4 O), Zn at 1.94 Å (4 O), Zn at 1.99 Å (5 O)", "Bader_charge_e": -1.28, "electron's_potential_energy_over_the_mean_at_O_eV": 0.25, "atoms_within_3.5_Å_xyz": "O 0.00 0.00 0.00; Ga -0.78 -0.11 1.66; Zn -1.30 0.51 -1.35; Zn 1.46 1.31 0.33; O -0.20 1.63 2.13; Ga 1.24 0.26 -2.59; O -2.33 -1.08 1.31; O 2.57 0.61 -1.35; O 0.96 -1.58 -2.32; O -0.22 1.33 -2.69; O 0.65 3.11 -0.03; O -0.32 -3.17 -0.22; Ga 1.33 -2.80 -1.02; Zn -2.65 -1.90 -0.38; O -2.35 -1.04 -2.18; Ga -0.90 3.06 1.12; O -0.24 -0.78 3.28"}, "cell's_gap_eV": {"r²SCAN": 1.85, "HSE06": 3.09, "DD-PBE0": 4.35, "HISS": 3.98, "HSE06, relaxed": 3.12}, "calculated_static_permittivity_in_the_correction": 10.8, "charges": [{"charge": "+2", "starting_structures": "23, of which 11 went to another place or bonding", "has_settled_at_another_O_site": {"its_metals_(and_how_many_O_each_has)": "Ga at 1.88 Å (5 O), Ga at 1.89 Å (4 O), Zn at 1.95 Å (5 O), Zn at 2.47 Å (5 O)", "Bader_charge_e": -1.31, "electron's_potential_energy_over_the_mean_at_O_eV": 0.32}, "from_the_chosen_site_Å": 2.69, "film's_change": {"furthest_move": "O by 2.35 Å", "move_over_0.5_Å": "5 O, 1 Zn and 1 Ga", "bonds_broken": "2 Ga–O and 5 Zn–O", "bonds_made": "4 Ga–O and 4 Zn–O"}, "atoms_within_3.5_Å_xyz": "O 0.52 1.34 1.09; Ga -0.95 -1.53 -0.53; Ga -0.48 1.70 -0.71; O -1.93 0.24 -0.42; Zn -0.06 -0.28 2.07; O -0.02 -1.95 1.01; O 0.12 -1.28 -1.97; Zn 1.79 -0.27 -1.85; O 0.93 1.57 -1.91; O 3.04 0.67 -0.62; Zn 2.55 1.46 1.22; O -1.98 -0.07 2.59; O -0.97 3.20 0.24", "formation_energy_eV": {"r²SCAN": 3.12, "HSE06": 3.55, "DD-PBE0": 4.7, "HISS": 4.57, "HSE06, relaxed": 3.58}, "of_which_the_images'_correction_in_r²SCAN_eV": 0.46, "formation_energy_at_the_chosen_site,_before_it_settles_eV": {"r²SCAN": 3.99, "HSE06": 4.38, "DD-PBE0": 5.51, "HISS": 5.38, "HSE06, relaxed": 4.41}}, {"charge": "+1", "starting_structures": "3, of which 1 gave electrons to the conduction band", "trapped_electrons": {"of_the_highest_filled_level": "Ga with 3 O has 24% (and gains 0.45 e), Zn with 4 O has 19% (and gains 0.25 e)", "closest_of_those_metals": "Ga–Zn at 2.65 Å, against 2.97 in the perfect film"}, "film's_change": {"furthest_move": "Zn by 1.55 Å", "move_over_0.5_Å": "2 Zn, 2 Ga and 2 O", "bonds_broken": "1 Ga–O and 2 Zn–O", "bonds_made": "1 Ga–O and 2 Zn–O"}, "trapped_electrons'_Kohn–Sham_level_eV": {"r²SCAN": -0.99, "HSE06": -1.68, "DD-PBE0": -2.8, "HISS": -2.29, "HSE06, relaxed": -1.64}, "formation_energy_eV": {"r²SCAN": 4.51, "HSE06": 4.7, "DD-PBE0": 5.32, "HISS": 5.46, "HSE06, relaxed": 4.71}, "of_which_the_images'_correction_in_r²SCAN_eV": 0.11}, {"charge": "0", "starting_structures": "29, of which 8 gave electrons to the conduction band", "trapped_electrons": {"of_the_highest_filled_level": "Ga with 3 O has 22% (and gains 0.70 e), Zn with 3 O has 19% (and gains 0.43 e)", "closest_of_those_metals": "Ga–Zn at 2.56 Å, against 3.11 in the perfect film"}, "film's_change": {"furthest_move": "Ga by 0.36 Å"}, "atoms_within_3.5_Å_xyz": "Ga -0.78 -0.14 1.30; Zn -1.27 0.46 -1.14; Zn 1.50 1.46 0.41; O -0.05 1.60 1.89; O 2.46 0.68 -1.23; Ga 1.20 0.33 -2.56; O -0.30 1.33 -2.55; O 0.97 -1.53 -2.27; O -2.38 -1.17 1.33; O -0.21 -0.72 3.02; O -0.31 -3.16 -0.22; Ga 1.33 -2.81 -1.02; O 0.70 3.23 -0.05; Zn -2.72 -1.89 -0.39; O -2.37 -1.02 -2.18; Ga -0.88 3.10 1.07", "trapped_electrons'_Kohn–Sham_level_eV": {"r²SCAN": -1.37, "HSE06": -2.09, "DD-PBE0": -3.19, "HISS": -2.65, "HSE06, relaxed": -2.09}, "formation_energy_eV": {"r²SCAN": 3.85, "HSE06": 3.68, "DD-PBE0": 3.79, "HISS": 4.11, "HSE06, relaxed": 3.67}}], "level_(+2/0)_from_the_conduction_edge_eV": {"r²SCAN": 0.36, "HSE06": 0.06, "DD-PBE0": -0.45, "HISS": -0.23, "HSE06, relaxed": 0.04}, "stable_charge_at_the_conduction_edge,_before_any_hop": {"r²SCAN": "+2", "HSE06": "+2", "DD-PBE0": "0", "HISS": "0", "HSE06, relaxed": "+2"}, "those_methods_agree_on_it": false, "levels_with_every_charge_at_the_chosen_site_eV": {"(+2/0)": {"r²SCAN": -0.07, "HSE06": -0.35, "DD-PBE0": -0.86, "HISS": -0.64, "HSE06, relaxed": -0.37}, "(+2/+1)": {"r²SCAN": 0.52, "HSE06": 0.32, "DD-PBE0": -0.19, "HISS": 0.08, "HSE06, relaxed": 0.3}, "(+1/0)": {"r²SCAN": -0.66, "HSE06": -1.02, "DD-PBE0": -1.53, "HISS": -1.36, "HSE06, relaxed": -1.04}}, "correlation_energy_U_there,_the_second_electron's_level_less_the_first's_eV": {"r²SCAN": -1.18, "HSE06": -1.34, "DD-PBE0": -1.34, "HISS": -1.44, "HSE06, relaxed": -1.34}, "notes": ["At charge +2, it settled further once its search was pooled with another in this cell.", "At charge +2, the film doesn't go back once the defect is undone, but in r²SCAN stays 0.22 eV over where it began."], "note_on_the_runs": "A run of rough relaxations has up to four, with the time of all and the steps of the longest.", "run_times": ["rough r²SCAN relaxations of a search, in our DFT code, 39 runs (161 to 162 atoms): 101 to 2,860 s each on 4 vCPUs (AMD EPYC, Intel Xeon).", "relaxations with a learned potential, and not DFT, 2 runs (161 atoms): 5 to 7 s each on one shared H100.", "r²SCAN relaxation and single point, in our DFT code, 5 runs (161 to 162 atoms): 222 to 1,012 s each on 8 vCPUs (AMD EPYC, AMD EPYC 9755, Intel Xeon).", "single points in HSE06, DD-PBE0, HISS, with the search for lower states, in our DFT code, 4 runs (161 atoms): 45 to 139 s each on one H100.", "HSE06 relaxation and single point, in our DFT code, 4 runs (161 atoms): 19 to 55 s each on one H100.", "the molecule O₂ in each method, in our DFT code (2 atoms): 79 s on one H200.", "r²SCAN force constants by finite differences, in our DFT code (162 atoms): 186 s on 8 vCPUs (AMD EPYC).", "rough r²SCAN relaxations of a search, in our DFT code (162 atoms): 8 s on one H200.", "r²SCAN relaxation and single point, in our DFT code (162 atoms): 11 s on one H200.", "single points in HSE06, DD-PBE0, HISS, with the search for lower states, in our DFT code (162 atoms): 34 s on one H200.", "HSE06 relaxation and single point, in our DFT code (162 atoms): 17 s on one H200.", "single points in r²SCAN, HSE06, DD-PBE0, HISS, with the search for lower states, in our DFT code (162 atoms): 113 s on one H200.", "single points in HSE06, with the search for lower states, in our DFT code (162 atoms): 30 s on one H200."]}